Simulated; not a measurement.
{"subject": "A step of wet etching: the Si–Si bond of SiH(OSiH₃)(SiH₃)–SiH₃, attacked in water by OH⁻ with N(CH₃)₄⁺, with 3 further water molecules", "context": "The cluster is a free molecule that stands for one site of silicon's native oxide, with no lattice to hold it. The etchant is met in concentrated TMAH. Clusters and etchants are crossed systematically, so this needn't be a workable etch, and one step's rate isn't a film's etch rate.", "cluster_smiles": "[SiH3]O[SiH:1]([SiH3])[SiH3:2]", "etchant_smiles": "[OH-:3].C[N+](C)(C)C", "numbered_atoms": "1 is the centre, 2 leaves it, and 3 or an atom like it attacks. Protons on N, O, S and halogens are free to move, so the names are of the starting forms.", "total_charge": 0, "method": {"search": "A learned potential (OrbMol-v2), with a correction for the solvent that we fitted to DFT, searched at random for the complexes, intermediates and saddles, with protons passing directly or by way of the other molecules. It kept only paths on which the named etchant breaks the named bond, though a water may bind the centre too, and which leave the cluster's other bonds whole. So an attack by another of the molecules, on another bond or on a capping group may be faster. Most of that search ran on a quicker network that we taught to copy the potential, which then refined the lowest. All structures are closed shells, so no path by way of radicals, or of the solid's own electrons and holes, was searched.", "structures_and_vibrations": "B3LYP-D4 in PySCF, in a C-PCM continuum of water with SMD's radii (but at least 2 Å for metals), then converged the lowest candidates, followed each saddle downhill to both its ends by relaxations in short steps, and gave the vibrations, by differences of its forces. Its basis is def2-SVP on H to F, and def2-TZVP on heavier atoms without the main groups' f functions, with diffuse functions on N, chalcogens and halogens. Every structure, vibration and energy here is from DFT or beyond. ", "energies": "Final energies are single points by PySCF, in the def2-TZVPD basis with density fitting, in SMD's continuum of water at 25 °C, with SMD18's radii for Br and I and at least 2 Å for each metal. Elements past Kr have def2's scalar-relativistic core potentials, and there is no other relativity, no spin–orbit coupling and no counterpoise correction. The second continuum is C-PCM, with 1.2 times the van der Waals radii (1.32 Å for H, and at least 2.4 Å for metals) and no surface tensions. The values in a vacuum are on the same structures. There most ions with two or more negative charges don't bind their last electrons, which only the basis holds in. CCSD(T) is a composite estimate of its basis limit in a vacuum, with ωB97M-V's solvation energy added: Hartree–Fock in quadruple zeta, MP2's correlation extrapolated from triple and quadruple zeta (both by PySCF), and Psi4's DLPNO-CCSD(T) less its local MP2 in triple zeta, with its normal cut-offs, but for a tight one on pairs and looser ones on triples. The bases are jun-cc-pV(n+d)Z for H, B to F and Al to Cl, cc-pwCVnZ for the d block, and aug-cc-pwCVnZ less its highest diffuse shell for the heavier p block, with core potentials from Cu on. The d block's outer cores and the heavier p block's d shells are correlated, and other cores are frozen. On 14 small reactions of ours, the local approximation was 0.014 eV (0.6% of their mean size) from canonical CCSD(T) on average, and at most 0.04 eV (3%), and bound every complex a little too weakly.", "charges_and_bond_orders": "Charges, Wiberg's bond orders (both in intrinsic atomic orbitals) and frontier levels are ωB97M-V's in SMD. Atoms are numbered by their lines in that point's own structure, and angles are in degrees.", "free_energies": "A free energy adds to each method's energy the zero-point and thermal terms of a rigid rotor and harmonic oscillator, with Grimme's free-rotor entropy for soft modes, at 1 mol/L. Each state is the lowest arrangement that was found for it, with no symmetry number or entropy of conformers, so values are for one bond. Changes of conformer and of hydrogen bonds, the moves of protons away from an intermediate's centre or within the reactants' and products' complexes, and a metal's uptake of water are all taken to be fast.", "barriers_and_rates": "The barrier is the largest rise in free energy along the path, from the separate reactants, their complex, or any intermediate that is reached before that rise's top. B3LYP-D4, with estimated thermal terms, judges which minima off the path are so reached. But where such a minimum seemed deep enough to raise the barrier, and its way in lay within about 30 kJ/mol of that top, ωB97M-V at 25 °C settles it for all methods. Every method's barrier is along the path that is lowest by ωB97M-V, which needn't be its own lowest. Rates are Eyring's, with no tunnelling or recrossing. The continuum is that of pure water at 25 °C at every temperature, which is a rough stand-in for a hot or concentrated bath, and its own entropy is counted in the energy. Bringing molecules together costs a gas's entropy here, so a barrier from the separate reactants probably grows too fast with temperature, by roughly 15 kJ/mol in 100 K, and these rates give no reliable activation energy."}, "known_errors": "These calculations missed their check against measurements, in every method. On 31 measured rates of molecules in water, ωB97M-V's barriers are 13 kJ/mol (17%) off on average, which is over a hundredfold in rate. It orders 49 of 53 clearly different pairs of molecules' rates rightly, but its differences are about as far off as the measured ones are large. Against 19 etch rates of Si, Ge and their compounds, each taken as one site's barrier, it's 27 kJ/mol (30%) off, and orders only 16 of 21 clear pairs rightly, so it doesn't predict selectivities. Its 22 activation energies are 30 kJ/mol (51%) too low on average. No molecule tested an oxidation, fluoride's attack on Si, or any bond of Si or Ge but Si–O, and nothing tested HfO₂, ZrO₂, a low-k film or any III–V compound but AlN. For Si–Si and Si–H bonds, ωB97M-V's barriers are 4 kJ/mol (5%) off on average against five etch rates of silicon, in baths with no oxidant. Water's own path also runs in such a bath, so a barrier above water's doesn't mean that this etchant slows the step. In our own tests, three new searches in place of the one, with an earlier and less thorough way of following them up, moved 102 barriers by 4 kJ/mol (6%) on average, 13 of them by over 10, and by at most 26. Converging and vibrating the structures again in a triple-zeta basis on every atom moved 21 smaller cases' barriers by 1.2 kJ/mol (1.4%) on average, and by at most 4. The forces leave out the grid's response. Adding it, on a finer grid, moved 34 structures' free energies by 0.3 kJ/mol on average (0.4% of a typical barrier), and by at most 3.", "separate_reactants": {"about": "The zero of every level is the cluster alone at 1 mol/L, and the etchant together with its waters at 1 mol/L, each in the continuum. That leaves out the coming together of C₄H₁₂N⁺ and OH⁻ from a dilute bath, whose free energy is +6 kJ/mol by ωB97M-V at 1 mol/L, from three waters round each.", "cluster": {"centre": "Si3", "centre's_charge": 0.69, "centre's_neighbours": [{"atoms": "Si3–Si5", "group": "SiH₃, which leaves", "length_ang": 2.353, "bond_order": 0.96, "charge": 0.36}, {"atoms": "Si3–O2", "group": "O(Si)", "length_ang": 1.66, "bond_order": 0.72, "charge": -1.01, "hydrogen_bonds_accepted": 0, "angle_from_the_leaving_atom": 110}, {"atoms": "Si3–Si4", "group": "SiH₃", "length_ang": 2.354, "bond_order": 0.96, "charge": 0.35, "angle_from_the_leaving_atom": 111}, {"atoms": "Si3–H9", "group": "H", "length_ang": 1.487, "bond_order": 0.92, "charge": -0.14, "angle_from_the_leaving_atom": 110}], "highest_filled_eV": -9.36, "lowest_empty_eV": 0.817}, "etchant_with_its_waters": {"molecules": "C₄H₁₂N⁺ + OH⁻ + 3 H₂O", "highest_filled_eV": -9.823}}, "mechanism": "associative: the centre takes a new group, and the bond breaks afterwards", "lowest_path_found": [{"point": "the reactants' complex", "molecules": "Si₄H₁₀O + C₄H₁₂N⁺ + OH⁻ + 3 H₂O", "free_energy_at_25_C_kJ_per_mol": {"ωB97M-V": 24.4, "PBE0-D3(BJ)": 23.1, "r²SCAN-D4": 25.2, "LC-ωPBE-D3(BJ)": 23.3, "ωB97M-V in C-PCM": 31.0}, "energy_without_thermal_terms_by_ωB97M-V_kJ_per_mol": -30.1, "centre": "Si3", "centre's_charge": 0.66, "centre's_neighbours": [{"atoms": "Si3–Si5", "group": "SiH₃, which leaves", "length_ang": 2.353, "bond_order": 0.97, "charge": 0.36}, {"atoms": "Si3–O2", "group": "O(Si)", "length_ang": 1.671, "bond_order": 0.7, "charge": -0.99, "hydrogen_bonds_accepted": 1, "angle_from_the_leaving_atom": 110}, {"atoms": "Si3–Si4", "group": "SiH₃", "length_ang": 2.354, "bond_order": 0.96, "charge": 0.37, "angle_from_the_leaving_atom": 111}, {"atoms": "Si3–H18", "group": "H", "length_ang": 1.485, "bond_order": 0.93, "charge": -0.13, "angle_from_the_leaving_atom": 110}]}, {"point": "saddle 1", "what": "Between the two ends of its descents, Si3–O6 forms and H25 moves from O6 to O13.", "unstable_mode_per_cm": "484i", "that_mode_mostly_changes": ["O13–H25", "O6–H25"], "free_energy_at_25_C_kJ_per_mol": {"ωB97M-V": 23.8, "PBE0-D3(BJ)": 27.5, "r²SCAN-D4": 23.7, "LC-ωPBE-D3(BJ)": 27.5, "ωB97M-V in C-PCM": 19.3}, "energy_without_thermal_terms_by_ωB97M-V_kJ_per_mol": -32.5, "note": "By ωB97M-V, with the thermal terms, it lies under a neighbouring minimum, and so is no barrier from that side.", "centre": "Si3", "centre's_charge": 0.66, "centre's_neighbours": [{"atoms": "Si3–Si5", "group": "SiH₃, which leaves", "length_ang": 2.341, "bond_order": 0.97, "charge": 0.38}, {"atoms": "Si3–O2", "group": "O(Si)", "length_ang": 1.695, "bond_order": 0.64, "charge": -1.02, "hydrogen_bonds_accepted": 0, "angle_from_the_leaving_atom": 104}, {"atoms": "Si3–Si4", "group": "SiH₃", "length_ang": 2.343, "bond_order": 0.96, "charge": 0.36, "angle_from_the_leaving_atom": 114}, {"atoms": "Si3–O6", "group": "OH₂", "length_ang": 2.566, "bond_order": 0.13, "charge": -0.81, "hydrogen_bonds_accepted": 1, "angle_from_the_leaving_atom": 77}, {"atoms": "Si3–H18", "group": "H", "length_ang": 1.482, "bond_order": 0.91, "charge": -0.15, "angle_from_the_leaving_atom": 113}], "other_changing_bonds": [{"atoms": "O6–H25", "length_ang": 1.146, "bond_order": 0.5}, {"atoms": "O13–H25", "length_ang": 1.292, "bond_order": 0.37}], "other_imaginary_modes_counted_as_real_per_cm": ["4i"]}, {"point": "intermediate 1", "what": "an adduct", "molecules": "Si₄H₁₁O₂⁻ + C₄H₁₂N⁺ + 3 H₂O", "free_energy_at_25_C_kJ_per_mol": {"ωB97M-V": -1.6, "PBE0-D3(BJ)": 6.8, "r²SCAN-D4": 7.3, "LC-ωPBE-D3(BJ)": 3.5, "ωB97M-V in C-PCM": -11.4}, "energy_without_thermal_terms_by_ωB97M-V_kJ_per_mol": -73.8, "centre": "Si3", "centre's_charge": 0.71, "centre's_neighbours": [{"atoms": "Si3–Si5", "group": "SiH₃, which leaves", "length_ang": 2.357, "bond_order": 0.94, "charge": 0.32}, {"atoms": "Si3–O2", "group": "O(Si)", "length_ang": 1.893, "bond_order": 0.42, "charge": -1.02, "hydrogen_bonds_accepted": 1, "angle_from_the_leaving_atom": 90}, {"atoms": "Si3–Si4", "group": "SiH₃", "length_ang": 2.355, "bond_order": 0.94, "charge": 0.32, "angle_from_the_leaving_atom": 121}, {"atoms": "Si3–O6", "group": "OH", "length_ang": 1.856, "bond_order": 0.47, "charge": -0.91, "hydrogen_bonds_accepted": 1, "angle_from_the_leaving_atom": 92}, {"atoms": "Si3–H18", "group": "H", "length_ang": 1.481, "bond_order": 0.9, "charge": -0.17, "angle_from_the_leaving_atom": 121}], "imaginary_modes_counted_as_real_per_cm": ["32i"]}, {"point": "saddle 2", "what": "Between the two ends of its descents, Si3–Si5 breaks.", "unstable_mode_per_cm": "49i", "that_mode_mostly_changes": ["Si3–Si5"], "free_energy_at_25_C_kJ_per_mol": {"ωB97M-V": 3.6, "PBE0-D3(BJ)": 15.3, "r²SCAN-D4": 17.4, "LC-ωPBE-D3(BJ)": 24.5, "ωB97M-V in C-PCM": -1.0}, "energy_without_thermal_terms_by_ωB97M-V_kJ_per_mol": -63.9, "centre": "Si3", "centre's_charge": 1.16, "centre's_neighbours": [{"atoms": "Si3–Si5", "group": "SiH₃, which leaves", "length_ang": 3.468, "bond_order": 0.12, "charge": -0.29}, {"atoms": "Si3–O2", "group": "O(Si)", "length_ang": 1.667, "bond_order": 0.69, "charge": -1.0, "hydrogen_bonds_accepted": 1, "angle_from_the_leaving_atom": 173}, {"atoms": "Si3–Si4", "group": "SiH₃", "length_ang": 2.346, "bond_order": 0.94, "charge": 0.32, "angle_from_the_leaving_atom": 76}, {"atoms": "Si3–O12", "group": "OH", "length_ang": 1.67, "bond_order": 0.7, "charge": -0.89, "hydrogen_bonds_accepted": 1, "angle_from_the_leaving_atom": 72}, {"atoms": "Si3–H18", "group": "H", "length_ang": 1.476, "bond_order": 0.87, "charge": -0.18, "angle_from_the_leaving_atom": 75}]}, {"point": "intermediate 2", "what": "an intermediate with the bond broken and a new group on the centre", "molecules": "Si₃H₈O₂ + C₄H₁₂N⁺ + SiH₃⁻ + 3 H₂O", "free_energy_at_25_C_kJ_per_mol": {"ωB97M-V": -8.2, "PBE0-D3(BJ)": 1.0, "r²SCAN-D4": 0.1, "LC-ωPBE-D3(BJ)": 9.8, "ωB97M-V in C-PCM": -14.8}, "energy_without_thermal_terms_by_ωB97M-V_kJ_per_mol": -72.9, "centre": "Si3", "centre's_charge": 1.19, "centre's_neighbours": [{"atoms": "Si3–Si5", "group": "SiH₃, which leaves", "length_ang": 4.057, "bond_order": 0, "charge": -0.25}, {"atoms": "Si3–O2", "group": "O(Si)", "length_ang": 1.664, "bond_order": 0.69, "charge": -1.0, "hydrogen_bonds_accepted": 1, "angle_from_the_leaving_atom": 99}, {"atoms": "Si3–Si4", "group": "SiH₃", "length_ang": 2.354, "bond_order": 0.93, "charge": 0.31, "angle_from_the_leaving_atom": 72}, {"atoms": "Si3–O6", "group": "OH", "length_ang": 1.644, "bond_order": 0.78, "charge": -0.9, "hydrogen_bonds_accepted": 1, "angle_from_the_leaving_atom": 48}, {"atoms": "Si3–H18", "group": "H", "length_ang": 1.479, "bond_order": 0.9, "charge": -0.17, "angle_from_the_leaving_atom": 150}]}, {"point": "saddle 3", "what": "Between the two ends of its descents, H25 moves from O6 to Si5.", "unstable_mode_per_cm": "850i", "that_mode_mostly_changes": ["O6–H25", "Si5–H25"], "free_energy_at_25_C_kJ_per_mol": {"ωB97M-V": -9.8, "PBE0-D3(BJ)": -2.8, "r²SCAN-D4": -10.5, "LC-ωPBE-D3(BJ)": 7.5, "ωB97M-V in C-PCM": -17.5}, "energy_without_thermal_terms_by_ωB97M-V_kJ_per_mol": -63.7, "note": "By ωB97M-V, with the thermal terms, it lies under a neighbouring minimum, and so is no barrier from that side.", "centre": "Si3", "centre's_charge": 1.18, "centre's_neighbours": [{"atoms": "Si3–Si5", "group": "SiH₃, which leaves", "length_ang": 4.069, "bond_order": 0, "charge": -0.09}, {"atoms": "Si3–O2", "group": "O(Si)", "length_ang": 1.671, "bond_order": 0.67, "charge": -1.01, "hydrogen_bonds_accepted": 1, "angle_from_the_leaving_atom": 103}, {"atoms": "Si3–Si4", "group": "SiH₃", "length_ang": 2.346, "bond_order": 0.95, "charge": 0.34, "angle_from_the_leaving_atom": 146}, {"atoms": "Si3–O6", "group": "OH", "length_ang": 1.626, "bond_order": 0.84, "charge": -0.94, "hydrogen_bonds_accepted": 1, "angle_from_the_leaving_atom": 43}, {"atoms": "Si3–H18", "group": "H", "length_ang": 1.491, "bond_order": 0.87, "charge": -0.2, "angle_from_the_leaving_atom": 73}], "other_changing_bonds": [{"atoms": "Si5–H25", "length_ang": 1.916, "bond_order": 0.46}, {"atoms": "O6–H25", "length_ang": 1.165, "bond_order": 0.46}]}, {"point": "the products' complex", "molecules": "Si₃H₇O₂⁻ + C₄H₁₂N⁺ + SiH₄ + 3 H₂O", "free_energy_at_25_C_kJ_per_mol": {"ωB97M-V": -113.2, "PBE0-D3(BJ)": -90.1, "r²SCAN-D4": -101.9, "LC-ωPBE-D3(BJ)": -98.1, "ωB97M-V in C-PCM": -117.7}, "energy_without_thermal_terms_by_ωB97M-V_kJ_per_mol": -174.9, "centre": "Si3", "centre's_charge": 1.21, "centre's_neighbours": [{"atoms": "Si3–Si5", "group": "SiH₄, which leaves", "length_ang": 4.482, "bond_order": 0, "charge": 0.57}, {"atoms": "Si3–O2", "group": "O(Si)", "length_ang": 1.673, "bond_order": 0.66, "charge": -1.02, "hydrogen_bonds_accepted": 0}, {"atoms": "Si3–Si4", "group": "SiH₃", "length_ang": 2.359, "bond_order": 0.91, "charge": 0.28}, {"atoms": "Si3–O6", "group": "O", "length_ang": 1.594, "bond_order": 0.97, "charge": -1.06, "hydrogen_bonds_accepted": 2}, {"atoms": "Si3–H18", "group": "H", "length_ang": 1.501, "bond_order": 0.83, "charge": -0.23}], "imaginary_modes_counted_as_real_per_cm": ["24i"]}], "barrier": {"at_25_C_kJ_per_mol": {"ωB97M-V": 24.4, "PBE0-D3(BJ)": 27.5, "r²SCAN-D4": 25.2, "LC-ωPBE-D3(BJ)": 27.5, "ωB97M-V in C-PCM": 31.0}, "range_over_the_methods_kJ_per_mol": 6.6, "that_range_as_percent_of_ωB97M-V's_barrier": 27, "by_ωB97M-V_it_runs": "from the separate reactants to the reactants' complex", "its_parts_by_ωB97M-V_kJ_per_mol": {"energy_in_a_vacuum": -43.2, "the_continuum": 13.1, "zero_point_energy": 5.1, "thermal_enthalpy": 3.8, "minus_T_times_entropy": 45.5}, "the_same_rise_by_the_structures'_B3LYP-D4_kJ_per_mol": 26.3}, "rates": [{"celsius": 25, "barrier_by_ωB97M-V_kJ_per_mol": 24.4, "log10_of_the_rate_per_second_with_1_mol_per_L_of_etchant_with_its_parts_together": {"ωB97M-V": 8.5, "PBE0-D3(BJ)": 8.0, "r²SCAN-D4": 8.4, "LC-ωPBE-D3(BJ)": 8.0, "ωB97M-V in C-PCM": 7.4}}, {"celsius": 80, "barrier_by_ωB97M-V_kJ_per_mol": 34.3, "log10_of_the_rate_per_second_with_1_mol_per_L_of_etchant_with_its_parts_together": {"ωB97M-V": 7.8, "PBE0-D3(BJ)": 7.3, "r²SCAN-D4": 7.8, "LC-ωPBE-D3(BJ)": 7.3, "ωB97M-V in C-PCM": 6.9}}], "net_reaction": {"about": "That bond's reaction with the neutral reagent, between separate molecules in the continuum with no explicit water, each at 1 mol/L but for water, which is pure. Against eight measured equilibria, ωB97M-V's net reactions are 28 kJ/mol (109%) too favourable for the four in which HF replaces a borate's OH, and 6 (47%) off on average for the rest.", "smiles": "O + [SiH3]O[SiH]([SiH3])[SiH3] >> O[SiH]([SiH3])O[SiH3] + [SiH4]", "free_energy_at_25_C_kJ_per_mol": {"ωB97M-V": -109.8, "PBE0-D3(BJ)": -87.8, "r²SCAN-D4": -102.6, "LC-ωPBE-D3(BJ)": -94.9, "CCSD(T)": -103.9, "ωB97M-V in C-PCM": -113.9}, "energy_without_thermal_terms_by_ωB97M-V_kJ_per_mol": -95.8}, "starts_in_the_search": 8257, "doubts": ["Some of these results are doubtful; see the notes after them."], "series": ["SiH–SiH₃, with SiH₃ or OSiH₃ on the centre, in which what changes is the number of OSiH₃ groups on the centre", "SiH(OSiH₃)(SiH₃)–SiH₃ with each etchant"], "structures_ang": {"the separate cluster": ["Si -1.988 0.115 1.607", "O -0.361 0.259 1.408", "Si 0.910 0.146 0.347", "Si 0.977 -1.999 -0.621", "Si 0.717 1.803 -1.314", "H -2.421 -1.257 1.243", "H -2.692 1.095 0.742", "H -2.300 0.384 3.029", "H 2.152 0.371 1.133", "H 2.162 -2.101 -1.514", "H 1.068 -3.056 0.421", "H -0.248 -2.240 -1.430", "H 0.690 3.165 -0.717", "H -0.537 1.604 -2.089", "H 1.871 1.711 -2.247"], "the reactants' complex": ["Si -2.458 1.753 -1.176", "O -2.239 0.447 -0.183", "Si -2.681 -0.098 1.334", "Si -5.022 -0.029 1.563", "Si -1.647 1.213 2.992", "O 1.096 -1.934 2.286", "C 1.466 1.209 -2.207", "N 2.199 0.979 -0.920", "C 3.307 1.979 -0.788", "C 2.769 -0.409 -0.912", "C 1.249 1.129 0.228", "O 2.646 -4.015 -0.947", "O 0.413 -3.183 0.102", "O -0.899 -1.746 -1.656", "H -1.672 2.903 -0.672", "H -3.897 2.111 -1.208", "H -1.992 1.368 -2.525", "H -2.209 -1.503 1.426", "H -5.689 -0.774 0.462", "H -5.403 -0.645 2.862", "H -5.507 1.376 1.545", "H -0.168 1.067 2.959", "H -2.141 0.798 4.331", "H -1.986 2.646 2.781", "H 0.861 -1.005 2.152", "H 2.176 1.103 -3.036", "H 0.668 0.463 -2.290", "H 1.044 2.221 -2.191", "H 3.991 1.853 -1.635", "H 3.830 1.796 0.157", "H 2.870 2.985 -0.796", "H 3.299 -0.562 0.035", "H 1.943 -1.122 -1.004", "H 3.458 -0.507 -1.759", "H 0.455 0.383 0.120", "H 1.801 0.965 1.161", "H 0.828 2.141 0.207", "H 2.512 -3.998 -1.905", "H 1.758 -3.705 -0.553", "H 0.812 -2.406 1.429", "H -0.140 -3.937 0.351", "H -1.301 -1.013 -1.161", "H -0.405 -2.296 -0.961"], "saddle 1": ["Si 0.637 -3.897 0.690", "O 1.862 -2.811 0.705", "Si 2.197 -1.167 0.464", "Si 1.607 -0.081 2.454", "Si 4.488 -1.104 -0.017", "O 2.615 1.326 0.024", "C -3.239 1.109 -1.092", "N -2.918 0.235 0.083", "C -1.597 -0.436 -0.142", "C -2.844 1.072 1.325", "C -3.987 -0.804 0.242", "O 0.117 2.069 -2.721", "O 2.659 1.571 -2.399", "O 0.328 2.865 -0.017", "H -0.128 -3.806 -0.582", "H 1.209 -5.258 0.823", "H -0.300 -3.651 1.817", "H 1.345 -0.801 -0.692", "H 0.461 0.849 2.287", "H 1.210 -1.069 3.502", "H 2.755 0.690 3.004", "H 5.205 -0.171 0.894", "H 4.745 -0.665 -1.415", "H 5.116 -2.448 0.144", "H 2.684 1.430 -1.115", "H -4.207 1.592 -0.912", "H -2.448 1.860 -1.193", "H -3.285 0.481 -1.990", "H -0.831 0.336 -0.261", "H -1.376 -1.063 0.730", "H -1.665 -1.051 -1.047", "H -2.054 1.820 1.192", "H -2.610 0.417 2.172", "H -3.815 1.559 1.474", "H -4.026 -1.405 -0.674", "H -4.944 -0.296 0.408", "H -3.733 -1.434 1.103", "H 0.041 2.771 -3.383", "H 1.153 2.338 0.120", "H 1.111 1.857 -2.668", "H 2.954 0.733 -2.782", "H 0.114 2.684 -0.958", "H 3.394 1.756 0.404"], "intermediate 1": ["Si 2.330 -1.712 -0.899", "O 1.466 -0.541 -0.168", "Si 1.479 1.352 -0.155", "Si 1.602 1.563 -2.497", "Si 3.423 1.315 1.177", "O 1.331 3.195 0.013", "C -1.824 -2.718 -0.331", "N -2.460 -1.424 -0.743", "C -3.814 -1.695 -1.326", "C -1.598 -0.751 -1.769", "C -2.601 -0.533 0.455", "O 0.564 -1.135 2.310", "O 0.550 3.639 2.528", "O -0.369 1.191 3.595", "H 2.732 -2.747 0.094", "H 1.536 -2.394 -1.959", "H 3.568 -1.184 -1.535", "H 0.133 1.274 0.459", "H 1.795 0.292 -3.254", "H 0.347 2.178 -3.022", "H 2.710 2.477 -2.903", "H 4.294 2.511 0.970", "H 3.063 1.319 2.627", "H 4.284 0.115 0.969", "H 0.835 3.536 1.574", "H -2.472 -3.205 0.407", "H -0.844 -2.499 0.107", "H -1.714 -3.349 -1.220", "H -4.261 -0.739 -1.625", "H -4.431 -2.184 -0.563", "H -3.692 -2.349 -2.198", "H -0.608 -0.590 -1.329", "H -2.060 0.204 -2.041", "H -1.525 -1.406 -2.645", "H -3.072 0.404 0.137", "H -3.227 -1.045 1.196", "H -1.605 -0.337 0.865", "H 0.891 -0.951 1.390", "H 1.339 -1.466 2.786", "H 2.120 3.699 -0.235", "H -0.197 4.254 2.503", "H -0.001 0.432 3.091", "H -0.017 2.002 3.164"], "saddle 2": ["Si -1.577 -3.373 -2.413", "O -1.459 -1.808 -1.887", "Si -0.466 -0.487 -2.101", "Si -0.481 0.186 -4.348", "Si 1.805 2.133 -2.230", "O -0.755 -2.604 2.248", "C -0.260 1.051 3.485", "N 0.333 1.589 2.218", "C 1.376 2.614 2.545", "C 0.960 0.469 1.445", "C -0.746 2.221 1.391", "O 1.020 -1.076 -1.616", "O 1.320 -2.834 0.474", "O -2.790 -1.505 0.696", "H -1.144 -3.455 -3.830", "H -0.717 -4.250 -1.583", "H -2.991 -3.789 -2.285", "H -1.009 0.529 -1.178", "H -0.618 1.661 -4.465", "H -1.633 -0.426 -5.076", "H 0.760 -0.243 -5.044", "H 2.381 2.798 -3.476", "H 0.674 3.127 -1.981", "H 2.791 2.722 -1.223", "H 0.006 -2.678 1.618", "H -1.025 0.310 3.222", "H -0.709 1.883 4.041", "H 0.539 0.584 4.072", "H 1.797 2.992 1.606", "H 2.156 2.136 3.149", "H 0.901 3.427 3.107", "H 1.740 0.010 2.064", "H 1.393 0.879 0.525", "H 0.184 -0.264 1.206", "H -1.194 3.037 1.971", "H -1.496 1.458 1.157", "H -0.297 2.607 0.469", "H -2.422 -1.557 -0.205", "H 1.662 -0.330 -1.722", "H 1.306 -3.710 0.061", "H 1.227 -2.200 -0.277", "H -0.466 -1.956 2.908", "H -2.077 -1.879 1.265"], "intermediate 2": ["Si 1.728 2.130 -1.566", "O 2.007 1.367 -0.121", "Si 2.634 -0.045 0.497", "Si 4.306 -0.829 -0.963", "Si 0.931 -2.673 -2.081", "O 1.452 -1.168 0.703", "C -3.784 0.738 -0.371", "N -2.421 0.118 -0.352", "C -1.531 0.888 0.576", "C -1.839 0.144 -1.733", "C -2.523 -1.303 0.115", "O 0.860 2.943 2.066", "O -0.100 -1.453 2.922", "O -0.087 1.098 3.916", "H 0.779 3.235 -1.305", "H 1.153 1.180 -2.543", "H 3.005 2.669 -2.092", "H 3.128 0.294 1.850", "H 3.867 -0.696 -2.377", "H 4.629 -2.253 -0.689", "H 5.549 -0.025 -0.796", "H 1.912 -3.712 -2.612", "H -0.356 -3.443 -2.355", "H 0.895 -1.777 -3.314", "H 1.221 -1.708 -0.158", "H -4.194 0.709 0.645", "H -4.419 0.164 -1.057", "H -3.690 1.775 -0.715", "H -1.969 0.864 1.580", "H -0.545 0.415 0.579", "H -1.461 1.920 0.214", "H -2.499 -0.422 -2.401", "H -1.766 1.188 -2.060", "H -0.845 -0.316 -1.699", "H -1.521 -1.746 0.103", "H -2.932 -1.306 1.132", "H -3.188 -1.847 -0.567", "H 0.537 2.266 2.705", "H 1.244 2.428 1.334", "H -0.997 -1.666 2.625", "H 0.434 -1.386 2.092", "H 0.487 1.075 4.696", "H -0.093 0.167 3.575"], "saddle 3": ["Si 1.907 2.094 -1.728", "O 2.034 1.216 -0.330", "Si 2.642 -0.267 0.147", "Si 3.679 0.017 2.232", "Si 0.768 -2.883 -2.343", "O 1.468 -1.386 0.257", "C -3.655 0.864 -0.864", "N -2.315 0.201 -0.769", "C -1.479 0.903 0.259", "C -1.628 0.270 -2.100", "C -2.492 -1.233 -0.372", "O 0.966 2.670 1.944", "O -0.135 -1.667 2.394", "O -0.371 0.809 3.528", "H 0.745 2.998 -1.590", "H 1.712 1.181 -2.880", "H 3.141 2.891 -1.933", "H 3.620 -0.659 -0.908", "H 4.510 -1.180 2.536", "H 2.683 0.172 3.323", "H 4.570 1.209 2.238", "H 1.634 -4.055 -2.762", "H -0.606 -3.508 -2.480", "H 0.805 -2.063 -3.618", "H 1.188 -1.962 -0.716", "H -4.144 0.800 0.115", "H -4.250 0.341 -1.623", "H -3.506 1.911 -1.150", "H -0.509 0.401 0.315", "H -1.352 1.946 -0.049", "H -1.995 0.847 1.224", "H -0.648 -0.212 -2.010", "H -2.243 -0.258 -2.838", "H -1.513 1.323 -2.379", "H -3.114 -1.729 -1.128", "H -1.505 -1.705 -0.323", "H -2.981 -1.264 0.608", "H 1.288 2.180 1.166", "H 0.496 1.995 2.487", "H 0.464 -1.586 1.604", "H 0.313 -2.289 2.986", "H 0.078 0.768 4.386", "H -0.268 -0.099 3.144"], "the products' complex": ["Si 1.920 0.169 -2.986", "O 0.467 0.556 -2.324", "Si -0.328 1.906 -1.741", "Si -2.644 1.478 -1.881", "Si -1.179 -2.259 -3.162", "O 0.114 2.288 -0.257", "C 1.132 -1.505 0.523", "N 0.138 -1.487 1.644", "C -1.154 -0.910 1.150", "C -0.090 -2.885 2.134", "C 0.663 -0.642 2.765", "O -1.249 2.691 1.920", "O 2.504 2.115 0.773", "O 1.272 3.005 3.159", "H 2.759 1.388 -3.126", "H 1.717 -0.435 -4.324", "H 2.623 -0.807 -2.119", "H 0.002 2.987 -2.729", "H -3.063 0.962 -3.216", "H -3.121 0.508 -0.858", "H -3.396 2.747 -1.655", "H -1.904 -1.680 -2.009", "H 0.222 -2.554 -2.778", "H -1.203 -1.318 -4.306", "H 2.721 1.174 0.847", "H 1.270 -0.478 0.170", "H 0.738 -2.131 -0.284", "H 2.077 -1.914 0.901", "H -1.870 -0.895 1.980", "H -0.961 0.106 0.793", "H -1.526 -1.537 0.332", "H 0.865 -3.289 2.491", "H -0.821 -2.853 2.951", "H -0.472 -3.487 1.302", "H 1.608 -1.075 3.114", "H 0.825 0.374 2.389", "H -0.077 -0.636 3.573", "H -0.778 2.541 1.037", "H -1.706 3.539 1.823", "H 1.598 2.141 0.324", "H -1.843 -3.526 -3.563", "H 1.802 2.695 2.392", "H 0.348 2.934 2.830"]}, "notes_on_the_results": {"doubts": ["The highest point of the climb is the reactants' complex, and no saddle, so the barrier is only a rough one."]}, "run_times": ["search by a learned potential (OrbMol-v2) plus a model of solvation (43 atoms): 1,715 s on 32 vCPUs (AMD EPYC).", "convergence of saddles, with the descents to their ends, by B3LYP-D4 in C-PCM water, in PySCF, 3 runs (43 atoms): 1,550 to 2,494 s each on 16 vCPUs (AMD EPYC, Intel Xeon).", "relaxation of the lowest candidates by B3LYP-D4 in C-PCM water, in PySCF, 4 runs (43 atoms): 1,691 to 3,340 s each on 16 vCPUs (Intel Xeon).", "vibrations by B3LYP-D4 in C-PCM water, in PySCF, 14 runs (43 atoms): 1,001 to 2,146 s each on 32 vCPUs (AMD EPYC, Intel Xeon).", "search by a learned potential (OrbMol-v2) plus a model of solvation, 3 runs (13 to 28 atoms): 121 to 2,044 s each on 16 vCPUs (AMD EPYC).", "relaxation of the lowest candidates by B3LYP-D4 in C-PCM water, in PySCF, 4 runs (3 to 15 atoms): 15 to 197 s each on 4 vCPUs (AMD EPYC).", "vibrations by B3LYP-D4 in C-PCM water, in PySCF, 2 runs (15 to 28 atoms): 179 to 659 s each on 16 vCPUs (AMD EPYC, Intel Xeon).", "relaxation of the lowest candidates by B3LYP-D4 in C-PCM water, in PySCF (28 atoms): 419 s on 8 vCPUs (AMD EPYC).", "search by a learned potential (OrbMol-v2) plus a model of solvation, 2 runs (3 to 5 atoms): 10 to 16 s each on 4 vCPUs (AMD EPYC).", "vibrations by B3LYP-D4 in C-PCM water, in PySCF, 3 runs (3 to 13 atoms): 7 to 256 s each on 4 vCPUs (AMD EPYC).", "def2-TZVPD single points in PySCF, in four functionals in SMD water, and in ωB97M-V also in C-PCM and a vacuum, 7 runs (43 atoms): 1,920 to 2,653 s each on 8 vCPUs (AMD EPYC, Intel Xeon).", "def2-TZVPD single points in PySCF, in four functionals in SMD water, and in ωB97M-V also in C-PCM and a vacuum, 5 runs (3 to 28 atoms): 18 to 758 s each on 4 vCPUs (AMD EPYC)."]}